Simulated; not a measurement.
{"material": "Cu(111) on RuB₂(210) (ruthenium diboride structure)", "family": "metal films on borides", "design": {"metal": "Cu(111)", "substrate": "RuB2(210)"}, "interface": "Cu(111) on RuB₂(210) (ruthenium diboride structure)", "metal_structure": "fcc", "model": "A clean film on a clean face, at 0 K. It is strained to a common cell with at least six of its atoms to a layer, and never to a smaller one or a multiple of that, even where the two lattices match, so it usually meets the face at many different sites. The work of adhesion is the work to part them, or twice the metal's surface energy if that is less. The contact angle follows from it by the Young–Dupré equation.", "method": "r²SCAN+rVV10 with PAW at 450 eV, in the DFT code. The learned potential PET-MAD searched for the face's reconstruction and the film's placing, and DFT relaxed the lowest that it found, with the ceramic's lower half held and the film's outer layers rigid. There is no dipole correction. Each material's crystal and surface energy, and an insulator's band edges, were calculated once beforehand, and aren't among this design's timed runs.", "check_against_measurements": {"summary": "The work of adhesion was compared with published wetting, mostly read at second hand (Samsonov 1973, Passerone 2006 and 2007, and others). Nearly all is of liquid drops, whose works were divided by 0.78, the median ratio of the liquids' measured tensions to the calculated surface energies. On 18 pairs, changes were 1.21 J/m² off, against 1.36 for predicting none. All 18 were calculated to wet fully, though 13 were measured at over 90°, perhaps on oxidised faces. Each value is then twice the metal's surface energy, whatever the substrate. With one disputed pair, Cu on TiB₂, the method is no better than predicting no change. The height is unchecked. Those pairs are all on TiB₂, ZrB₂ and HfB₂, so the other borides are unchecked, as are films of Sb, Bi and compounds.", "properties": {"work of adhesion": {"bar": "missed, with an error in a change of 1.21 J/m² where at most 0.45 was allowed, and 55% of signs right where 80% were needed", "least_change_taken_as_resolved": "1.3 J/m²"}}}, "known_limit": "The work to part is the strained film's, while the metal's surface energy is the unstrained one. The contact angle, the cap on the work of adhesion and any interface energy therefore mix the two, and may be biased where the strain changes the film's area by over 5%, as it does in this cell. The size of that bias wasn't calculated.", "work_of_adhesion_J_per_m2": 3.08, "work_to_part_J_per_m2": 3.08, "work_to_part_before_sides_relax_J_per_m2": 3.9, "work_to_part_by_PET_MAD_J_per_m2": 2.66, "given_back_as_sides_relax_J_per_m2": {"film": 0.56, "ceramic": 0.26}, "contact_angle_degrees": 49, "metal_surface_energy_J_per_m2": 1.85, "ceramic_surface_energy_mean_of_both_faces_J_per_m2": 2.87, "first_layer_above_highest_ceramic_atom_angstrom": 1.22, "first_layer_to_nearest_ceramic_atom": {"Cu–B": {"least_angstrom": 1.97, "mean_angstrom": 2.22, "film_atoms": 20, "film_atoms_near_the_least": 14, "near_means_within_angstrom": 0.35}, "Cu–Ru": {"least_angstrom": 2.45, "mean_angstrom": 2.69, "film_atoms": 20, "film_atoms_near_the_least": 17, "near_means_within_angstrom": 0.35}}, "in_the_top_angstrom_of_a_cell_of_the_bare_face": "4 B and 2 Ru", "area_angstrom2": 117.4, "film_principal_strains": [0.0683, 0.0009], "angle_as_laid_between_film_shortest_in_plane_bond_and_face_shortest_repeat_degrees": 10.5, "k_mesh": [3, 2, 1], "crystals": ["RuB₂ is indexed in Pmmn, with a = 2.862 Å, b = 4.634 Å, c = 4.035 Å, as DFT relaxed it. It started from the Crystallography Open Database's entry 1510818, which PET-MAD relaxed first."], "structure_relaxed_by_PET_MAD": {"cell_angstrom": [[-9.7, 4.035, 0.0], [0.0, -12.104, 0.0], [0.0, 0.0, 26.342]], "elements": ["B", "B", "B", "Ru", "Ru", "Ru", "B", "B", "B", "B", "B", "B", "Ru", "Ru", "Ru", "B", "B", "B", "B", "B", "B", "Ru", "Ru", "Ru", "B", "B", "B", "B", "B", "B", "Ru", "Ru", "Ru", "B", "B", "B", "B", "B", "B", "Ru", "Ru", "Ru", "B", "B", "B", "B", "B", "B", "Ru", "Ru", "Ru", "B", "B", "B", "B", "B", "B", "Ru", "Ru", "Ru", "B", "B", "B", "B", "B", "B", "Ru", "Ru", "Ru", "B", "B", "B", "B", "B", "B", "Ru", "Ru", "Ru", "B", "B", "B", "B", "B", "B", "Ru", "Ru", "Ru", "B", "B", "B", "B", "B", "B", "Ru", "Ru", "Ru", "B", "B", "B", "B", "B", "B", "Ru", "Ru", "Ru", "B", "B", "B", "Cu", "Cu", "Cu", "Cu", "Cu", "Cu", "Cu", "Cu", "Cu", "Cu", "Cu", "Cu", "Cu", "Cu", "Cu", "Cu", "Cu", "Cu", "Cu", "Cu", "Cu", "Cu", "Cu", "Cu", "Cu", "Cu", "Cu", "Cu", "Cu", "Cu", "Cu", "Cu", "Cu", "Cu", "Cu", "Cu", "Cu", "Cu", "Cu", "Cu", "Cu", "Cu", "Cu", "Cu", "Cu", "Cu", "Cu", "Cu", "Cu", "Cu", "Cu", "Cu", "Cu", "Cu", "Cu", "Cu", "Cu", "Cu", "Cu", "Cu", "Cu", "Cu", "Cu", "Cu", "Cu", "Cu", "Cu", "Cu", "Cu", "Cu", "Cu", "Cu", "Cu", "Cu", "Cu", "Cu", "Cu", "Cu", "Cu", "Cu"], "positions_angstrom": [[-7.988, -6.57, 5.5], [-7.988, -2.535, 5.5], [-7.988, 1.5, 5.5], [-8.776, -4.585, 5.869], [-8.776, -0.55, 5.869], [-8.776, 3.485, 5.869], [-9.63, -2.523, 5.984], [-9.63, 1.512, 5.984], [-9.63, -6.558, 5.984], [-5.334, -5.461, 6.213], [-5.334, -1.426, 6.213], [-5.334, -9.496, 6.213], [-6.236, -7.429, 6.396], [-6.236, -3.394, 6.396], [-6.236, 0.641, 6.396], [-7.038, -5.455, 6.495], [-7.038, -1.42, 6.495], [-7.038, 2.615, 6.495], [-2.745, -6.593, 6.889], [-2.745, -2.558, 6.889], [-2.745, -10.628, 6.889], [-3.625, -4.629, 7.104], [-3.625, -0.594, 7.104], [-3.625, -8.664, 7.104], [-4.446, -6.606, 7.191], [-4.446, -2.571, 7.191], [-4.446, 1.464, 7.191], [-0.1, -5.469, 7.428], [-0.1, -1.434, 7.428], [-0.1, -9.504, 7.428], [-1.004, -7.451, 7.597], [-1.004, -3.416, 7.597], [-1.004, -11.486, 7.597], [-1.827, -5.467, 7.948], [-1.827, -1.432, 7.948], [-1.827, -9.502, 7.948], [-7.137, -6.598, 8.132], [-7.137, -2.563, 8.132], [-7.137, 1.472, 8.132], [-7.993, -4.637, 8.489], [-7.993, -0.603, 8.489], [-7.993, -8.672, 8.489], [-8.879, -6.591, 8.654], [-8.879, -2.556, 8.654], [-8.879, 1.478, 8.654], [-4.507, -5.498, 8.816], [-4.507, -1.463, 8.816], [-4.507, -9.532, 8.816], [-5.375, -7.454, 9.084], [-5.375, -3.419, 9.084], [-5.375, 0.616, 9.084], [-6.242, -5.498, 9.351], [-6.242, -1.463, 9.351], [-6.242, 2.572, 9.351], [-1.871, -6.607, 9.499], [-1.871, -2.572, 9.499], [-1.871, -10.642, 9.499], [-2.734, -4.653, 9.807], [-2.743, -0.629, 9.818], [-2.745, -8.692, 9.797], [-3.615, -6.612, 10.056], [-3.62, -2.584, 10.083], [-3.614, 1.453, 10.072], [-8.916, -5.508, 10.187], [-8.922, -1.466, 10.178], [-8.919, 2.56, 10.201], [-0.124, -7.459, 10.339], [-0.113, -3.433, 10.384], [-0.129, -11.498, 10.343], [-0.965, -5.498, 10.702], [-0.962, -1.483, 10.711], [-0.968, -9.54, 10.68], [-6.258, -6.625, 10.909], [-6.23, -2.58, 10.919], [-6.258, 1.442, 10.917], [-7.079, -4.658, 11.181], [-7.105, -0.613, 11.178], [-7.121, -8.706, 11.195], [-7.994, -6.597, 11.396], [-7.986, -2.59, 11.351], [-8.022, 1.445, 11.432], [-3.65, -5.526, 11.619], [-3.662, -1.515, 11.665], [-3.633, -9.58, 11.654], [-4.523, -7.49, 11.864], [-4.517, -3.492, 11.903], [-4.5, 0.563, 11.867], [-5.384, -5.526, 12.082], [-5.396, -1.511, 12.218], [-5.361, -9.56, 12.083], [-1.036, -6.62, 12.232], [-1.055, -2.605, 12.279], [-1.111, -10.67, 12.223], [-1.884, -4.676, 12.51], [-1.888, -0.615, 12.461], [-1.868, -8.651, 12.427], [-2.773, -6.646, 12.723], [-2.779, -2.591, 12.872], [-2.804, -10.631, 12.957], [-8.012, -5.554, 13.032], [-8.068, -1.514, 12.839], [-8.093, 2.475, 13.01], [-9.038, -7.49, 12.937], [-8.955, -3.52, 12.898], [-9.0, 0.499, 13.057], [-0.078, -5.612, 13.397], [-0.101, -1.486, 13.316], [-0.09, -9.53, 13.114], [-7.577, -4.355, 14.853], [-10.38, -3.408, 14.915], [-9.626, -5.981, 15.051], [-8.956, -8.773, 15.049], [-7.306, -10.68, 14.835], [-8.2, -1.795, 14.866], [-12.511, -2.066, 14.74], [-12.152, -5.233, 14.824], [-11.551, -7.608, 14.787], [-11.178, -10.185, 14.736], [-10.592, -0.568, 14.963], [-14.992, -1.325, 14.256], [-14.129, -3.792, 14.622], [-14.25, -6.639, 14.487], [-13.569, -9.154, 14.353], [-13.138, 0.38, 14.578], [-7.246, -6.766, 14.724], [-6.368, -8.759, 13.712], [-16.013, -8.55, 13.768], [-15.468, 1.243, 14.355], [-7.25, -2.887, 16.802], [-9.774, -1.904, 16.83], [-9.234, -4.459, 16.847], [-8.674, -7.178, 16.866], [-8.211, -9.826, 16.942], [-7.821, -12.353, 16.717], [-12.224, -0.777, 16.793], [-11.823, -3.498, 16.781], [-11.214, -6.148, 16.861], [-10.713, -8.743, 16.805], [-10.227, -11.266, 16.816], [-14.638, 0.14, 16.592], [-14.15, -2.439, 16.686], [-13.682, -5.154, 16.732], [-13.176, -7.741, 16.673], [-12.735, -10.307, 16.688], [-6.772, -5.542, 16.8], [-16.016, -4.213, 16.487], [-15.528, -6.776, 16.739], [-15.133, -9.304, 16.421], [-6.898, -1.451, 18.786], [-9.323, -0.442, 18.786], [-8.838, -3.065, 18.786], [-8.353, -5.688, 18.786], [-7.868, -8.31, 18.786], [-7.383, -10.933, 18.786], [-11.748, 0.566, 18.786], [-11.263, -2.056, 18.786], [-10.778, -4.679, 18.786], [-10.293, -7.302, 18.786], [-9.808, -9.924, 18.786], [-14.173, 1.575, 18.786], [-13.688, -1.048, 18.786], [-13.203, -3.67, 18.786], [-12.718, -6.293, 18.786], [-12.233, -8.916, 18.786], [-16.113, -0.039, 18.786], [-15.628, -2.662, 18.786], [-15.143, -5.284, 18.786], [-14.658, -7.907, 18.786], [-7.868, -4.276, 20.842], [-10.293, -3.267, 20.842], [-9.808, -5.889, 20.842], [-9.323, -8.512, 20.842], [-8.838, -11.135, 20.842], [-8.353, -1.653, 20.842], [-12.718, -2.258, 20.842], [-12.233, -4.881, 20.842], [-11.748, -7.503, 20.842], [-11.263, -10.126, 20.842], [-10.778, -0.644, 20.842], [-15.143, -1.249, 20.842], [-14.658, -3.872, 20.842], [-14.173, -6.495, 20.842], [-13.688, -9.117, 20.842], [-13.203, 0.364, 20.842], [-7.383, -6.898, 20.842], [-6.898, -9.521, 20.842], [-16.113, -8.109, 20.842], [-15.628, 1.373, 20.842]]}, "structure_relaxed_by_DFT": {"cell_angstrom": [[-9.7, 4.035, 0.0], [0.0, -12.104, 0.0], [0.0, 0.0, 26.342]], "elements": ["B", "B", "B", "Ru", "Ru", "Ru", "B", "B", "B", "B", "B", "B", "Ru", "Ru", "Ru", "B", "B", "B", "B", "B", "B", "Ru", "Ru", "Ru", "B", "B", "B", "B", "B", "B", "Ru", "Ru", "Ru", "B", "B", "B", "B", "B", "B", "Ru", "Ru", "Ru", "B", "B", "B", "B", "B", "B", "Ru", "Ru", "Ru", "B", "B", "B", "B", "B", "B", "Ru", "Ru", "Ru", "B", "B", "B", "B", "B", "B", "Ru", "Ru", "Ru", "B", "B", "B", "B", "B", "B", "Ru", "Ru", "Ru", "B", "B", "B", "B", "B", "B", "Ru", "Ru", "Ru", "B", "B", "B", "B", "B", "B", "Ru", "Ru", "Ru", "B", "B", "B", "B", "B", "B", "Ru", "Ru", "Ru", "B", "B", "B", "Cu", "Cu", "Cu", "Cu", "Cu", "Cu", "Cu", "Cu", "Cu", "Cu", "Cu", "Cu", "Cu", "Cu", "Cu", "Cu", "Cu", "Cu", "Cu", "Cu", "Cu", "Cu", "Cu", "Cu", "Cu", "Cu", "Cu", "Cu", "Cu", "Cu", "Cu", "Cu", "Cu", "Cu", "Cu", "Cu", "Cu", "Cu", "Cu", "Cu", "Cu", "Cu", "Cu", "Cu", "Cu", "Cu", "Cu", "Cu", "Cu", "Cu", "Cu", "Cu", "Cu", "Cu", "Cu", "Cu", "Cu", "Cu", "Cu", "Cu", "Cu", "Cu", "Cu", "Cu", "Cu", "Cu", "Cu", "Cu", "Cu", "Cu", "Cu", "Cu", "Cu", "Cu", "Cu", "Cu", "Cu", "Cu", "Cu", "Cu"], "positions_angstrom": [[-7.988, -6.57, 5.5], [-7.988, -2.535, 5.5], [-7.988, 1.5, 5.5], [-8.776, -4.585, 5.869], [-8.776, -0.55, 5.869], [-8.776, 3.485, 5.869], [-9.63, -2.523, 5.984], [-9.63, 1.512, 5.984], [-9.63, -6.558, 5.984], [-5.334, -5.461, 6.213], [-5.334, -1.426, 6.213], [-5.334, -9.496, 6.213], [-6.236, -7.429, 6.396], [-6.236, -3.394, 6.396], [-6.236, 0.641, 6.396], [-7.038, -5.455, 6.495], [-7.038, -1.42, 6.495], [-7.038, 2.615, 6.495], [-2.745, -6.593, 6.889], [-2.745, -2.558, 6.889], [-2.745, -10.628, 6.889], [-3.625, -4.629, 7.104], [-3.625, -0.594, 7.104], [-3.625, -8.664, 7.104], [-4.446, -6.606, 7.191], [-4.446, -2.571, 7.191], [-4.446, 1.464, 7.191], [-0.1, -5.469, 7.428], [-0.1, -1.434, 7.428], [-0.1, -9.504, 7.428], [-1.004, -7.451, 7.597], [-1.004, -3.416, 7.597], [-1.004, -11.486, 7.597], [-1.827, -5.467, 7.948], [-1.827, -1.432, 7.948], [-1.827, -9.502, 7.948], [-7.137, -6.598, 8.132], [-7.137, -2.563, 8.132], [-7.137, 1.472, 8.132], [-7.993, -4.637, 8.489], [-7.993, -0.603, 8.489], [-7.993, -8.672, 8.489], [-8.879, -6.591, 8.654], [-8.879, -2.556, 8.654], [-8.879, 1.478, 8.654], [-4.507, -5.498, 8.816], [-4.507, -1.463, 8.816], [-4.507, -9.532, 8.816], [-5.375, -7.454, 9.084], [-5.375, -3.419, 9.084], [-5.375, 0.616, 9.084], [-6.242, -5.498, 9.351], [-6.242, -1.463, 9.351], [-6.242, 2.572, 9.351], [-1.871, -6.607, 9.499], [-1.871, -2.572, 9.499], [-1.871, -10.642, 9.499], [-2.731, -4.642, 9.791], [-2.738, -0.614, 9.795], [-2.741, -8.681, 9.773], [-3.61, -6.601, 10.048], [-3.613, -2.571, 10.069], [-3.609, 1.468, 10.062], [-8.905, -5.508, 10.192], [-8.913, -1.472, 10.18], [-8.91, 2.556, 10.199], [-0.12, -7.464, 10.344], [-0.115, -3.44, 10.386], [-0.122, -11.502, 10.354], [-0.963, -5.502, 10.7], [-0.956, -1.477, 10.698], [-0.958, -9.537, 10.667], [-6.248, -6.617, 10.91], [-6.222, -2.568, 10.916], [-6.245, 1.46, 10.918], [-7.072, -4.641, 11.185], [-7.109, -0.603, 11.164], [-7.122, -8.695, 11.183], [-7.981, -6.595, 11.398], [-7.973, -2.576, 11.354], [-8.008, 1.45, 11.42], [-3.643, -5.517, 11.619], [-3.658, -1.487, 11.646], [-3.64, -9.553, 11.638], [-4.502, -7.48, 11.832], [-4.486, -3.469, 11.858], [-4.475, 0.582, 11.842], [-5.377, -5.514, 12.108], [-5.372, -1.503, 12.211], [-5.36, -9.566, 12.151], [-1.04, -6.613, 12.224], [-1.057, -2.6, 12.264], [-1.108, -10.67, 12.201], [-1.86, -4.659, 12.475], [-1.868, -0.605, 12.433], [-1.851, -8.634, 12.387], [-2.788, -6.63, 12.762], [-2.776, -2.563, 12.856], [-2.794, -10.604, 12.931], [-8.022, -5.548, 13.023], [-8.048, -1.508, 12.847], [-8.082, 2.475, 13.002], [-9.026, -7.473, 12.946], [-8.952, -3.516, 12.886], [-8.999, 0.529, 13.041], [-0.066, -5.611, 13.388], [-0.1, -1.477, 13.304], [-0.095, -9.528, 13.104], [-7.533, -4.317, 14.816], [-10.386, -3.353, 14.877], [-9.598, -5.892, 15.023], [-8.934, -8.759, 15.03], [-7.311, -10.686, 14.82], [-8.168, -1.804, 14.857], [-12.511, -2.039, 14.741], [-12.147, -5.193, 14.787], [-11.484, -7.562, 14.749], [-11.179, -10.15, 14.723], [-10.592, -0.533, 14.918], [-14.957, -1.298, 14.29], [-14.141, -3.747, 14.587], [-14.288, -6.594, 14.441], [-13.538, -9.101, 14.35], [-13.106, 0.397, 14.558], [-7.246, -6.74, 14.718], [-6.384, -8.745, 13.731], [-15.998, -8.534, 13.75], [-15.416, 1.27, 14.336], [-7.221, -2.866, 16.771], [-9.768, -1.871, 16.781], [-9.218, -4.405, 16.801], [-8.687, -7.148, 16.815], [-8.197, -9.81, 16.899], [-7.809, -12.339, 16.679], [-12.207, -0.741, 16.752], [-11.813, -3.473, 16.74], [-11.201, -6.115, 16.811], [-10.7, -8.72, 16.77], [-10.201, -11.24, 16.76], [-14.617, 0.158, 16.57], [-14.138, -2.419, 16.664], [-13.678, -5.132, 16.681], [-13.156, -7.698, 16.617], [-12.718, -10.272, 16.658], [-6.773, -5.513, 16.76], [-16.013, -4.181, 16.485], [-15.522, -6.758, 16.704], [-15.117, -9.271, 16.404], [-6.89, -1.431, 18.72], [-9.315, -0.422, 18.72], [-8.83, -3.045, 18.72], [-8.345, -5.667, 18.72], [-7.86, -8.29, 18.72], [-7.375, -10.912, 18.72], [-11.74, 0.587, 18.72], [-11.255, -2.036, 18.72], [-10.77, -4.659, 18.72], [-10.285, -7.281, 18.72], [-9.8, -9.904, 18.72], [-14.165, 1.595, 18.72], [-13.68, -1.027, 18.72], [-13.195, -3.65, 18.72], [-12.71, -6.272, 18.72], [-12.225, -8.895, 18.72], [-16.105, -0.019, 18.72], [-15.62, -2.641, 18.72], [-15.135, -5.264, 18.72], [-14.65, -7.886, 18.72], [-7.86, -4.255, 20.776], [-10.285, -3.246, 20.776], [-9.8, -5.869, 20.776], [-9.315, -8.492, 20.776], [-8.83, -11.114, 20.776], [-8.345, -1.632, 20.776], [-12.71, -2.238, 20.776], [-12.225, -4.86, 20.776], [-11.74, -7.483, 20.776], [-11.255, -10.106, 20.776], [-10.77, -0.624, 20.776], [-15.135, -1.229, 20.776], [-14.65, -3.852, 20.776], [-14.165, -6.474, 20.776], [-13.68, -9.097, 20.776], [-13.195, 0.385, 20.776], [-7.375, -6.878, 20.776], [-6.89, -9.5, 20.776], [-16.105, -8.088, 20.776], [-15.62, 1.394, 20.776]]}, "run_times": ["search of a film's placings with PET-MAD (188 atoms): 254 s on 16 vCPUs (AMD EPYC).", "r²SCAN+rVV10 relaxation of a slab, 5 runs (80 to 188 atoms): 68 to 3,236 s each on 16 vCPUs (AMD EPYC, Intel Xeon)."]}